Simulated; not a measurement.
{"formula": "CaAg9In2", "space_group": "R-3m", "property": "vacancy", "of": {"defect": "Ag vacancy", "charge": 0}, "method": {"name": "r²SCAN supercell, relaxed in a fixed cell", "program": "dft", "known_error": "In 25 pure metals the vacancy's energy was 0.3 eV from the measured one on average and up to 1.1 eV off; no alloy or metallic compound was checked, and of magnetic compounds only two oxides, whose O vacancies were 0.3 and 0.9 eV too high."}, "notes": ["An element's sites are numbered in the order in which the structure lists them."], "structure": {"cell": {"a": 5.571, "c": 27.127}, "sites": [["Ca", "3a", 0, 0, 0], ["Ag", "3b", 0, 0, 0.5], ["Ag", "6c", 0, 0, 0.3338], ["Ag", "18h", 0.1645, 0.8355, 0.2481], ["In", "6c", 0, 0, 0.1416]], "relaxed_in": "r²SCAN", "starting_structure": "a calculated one from the Alexandria database"}, "values": {"formation_energy_with_its_atom_put_in_its_element_eV": null, "element_as": null, "change_of_net_moment_muB": null}, "ground_state": {"method": "r²SCAN", "program": "dft", "energy_above_hull_meV_per_atom": 78, "magnetic_order": "none"}, "notes_on_the_results": {"notes": ["Its energy isn't settled. Of the 22 atoms over 5.0 Å away, it moves 1 by more than the 0.5 Å that is allowed. The largest such move is Ag's 0.51 Å, so the supercell may be too small for it, or the crystal unstable. In a supercell of 48 atoms that repeats every 11.1 Å, the calculation gave 0.07 eV for the vacancy on Ag1, against fcc Ag (space group Fm-3m). The vacancy is set against the supercell relaxed without it, which lies 0.10 eV under the undistorted crystal. A lone vacancy's energy in this crystal may be very different, so nothing here counts as a value. A learned potential (PET-OMat) gave DFT its first guess."]}, "run_times": {"this_property": ["The learned potential PET-OMat, relaxations of a supercell with a vacancy (47 atoms, 3 defect positions): 45 s on 16 vCPUs (Intel Xeon).", "r²SCAN relaxation in a fixed cell, 7 runs (16 k-points): from 19 s (47 atoms, 6 steps) to 2.2 min (47 atoms, 12 steps) on 16 vCPUs, summing to 6.4 min.", "r²SCAN single point, 17 runs: from 18 s (47 atoms, 16 k-points, spin-polarised) to 8.7 min (48 atoms, 196 k-points) on 16 vCPUs, summing to 27 min.", "r²SCAN single point, 3 runs: from 6 s (12 atoms, 64 k-points) to 36 s (47 atoms, 16 k-points) on 4 vCPUs (AMD EPYC), summing to 66 s.", "Together these used 9.2 vCPU-hours.", "Its runs, timed or not, include those on the perfect crystal, but not any shared ones behind its element's energy."]}}